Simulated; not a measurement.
{"formula": "TbCoSn2", "space_group": "P-1", "property": "Mössbauer parameters", "of": {"nucleus": "119Sn"}, "method": {"name": "r²SCAN", "program": "our DFT code", "known_error": "In our tests its isomer shifts missed 27 measured ones by 0.12 mm/s on average, and its splittings were typically a quarter off, and too large for tin(II)."}, "notes": ["The parameters are for atoms at rest. Velocities are for the γ ray of 23.87 keV. The splitting has the sign of eQVzz, for the excited level's tabulated quadrupole moment Q of −132 mb (Stone, IAEA, INDC(NDS)-0833, 2021). A site's number counts its element's sites in the structure's order.", "The hyperfine field rests on the calculated magnetic order, leaves out its orbital and dipolar parts, and isn't given as a value. At Sb in Pd₂MnSb it was 15% too large (Phys. Rev. C 13, OSTI 7362589).", "The isomer shift is against CaSnO₃ or SnO₂, from the density at the nucleus by a straight line that is fitted to the measured shifts of 27 sites. How well it ranks similar crystals hasn't been tested. Any hyperfine field from the 4f moments of Tb is left out.", "Spin–orbit coupling is left out, which can move the gradients at and beside Sn. In our tests it moved some heavy elements' by next to nothing, and Bi's in Bi₂Se₃ by over half.", "The gradients are those of the magnetic state, whose order, uneven filling of the orbitals or slight distortion can give a site a gradient or an asymmetry that the structure's symmetry forbids.", "The remaining notes are on the crystal's structure and ground state.", "Tb is calculated as trivalent, with its 4f electrons held in the core, so their moment and levels are left out. Its PAW file is pslibrary's, regenerated with an added f projector that was set by agreement with VASP.", "r²SCAN puts the magnetic metals Cr, Fe and Co too low in energy beside many of their compounds, so one that has been made can seem unstable, most of all where that element is among its competing phases.", "The ground state's values with spin–orbit coupling are our DFT code's without it, plus the changes that VASP finds in r²SCAN, since our DFT code can't add it with our PAW files that hold 4f electrons in the core."], "caution": "The crystal's structure or ground state is in some doubt; see the notes after the results.", "values": {"sites": {"Sn1": {"isomer_shift_mm_per_s": 1.97, "quadrupole_splitting_mm_per_s": 1.91, "Vzz_1e21_V_per_m2": -23.0, "asymmetry": 0.04, "Vzz_axis": "at 15° to its shortest bond (to Co)", "contact_hyperfine_field_T": null}, "Sn2": {"isomer_shift_mm_per_s": 1.66, "quadrupole_splitting_mm_per_s": 1.09, "Vzz_1e21_V_per_m2": -13.1, "asymmetry": 0.07, "Vzz_axis": "at 57° to its shortest bond (to Co)", "contact_hyperfine_field_T": null}}, "mean_isomer_shift_mm_per_s": 1.81}, "structure": {"cell": {"a": 4.354, "b": 4.378, "c": 9.363, "alpha": 98.03, "beta": 90, "gamma": 90.35}, "sites": [["Tb", "2i", 0.2494, 0.1862, 0.2376], ["Co", "2i", 0.2502, 0.3048, 0.6516], ["Sn", "2i", 0.2504, 0.3439, 0.9154], ["Sn", "2i", 0.2501, 0.7552, 0.4998]], "relaxed_in": "r²SCAN", "starting_structure": "a calculated one from the Materials Project"}, "ground_state": {"method": "r²SCAN", "program": "our DFT code", "energy_above_hull_meV_per_atom": 90, "magnetic_order_without_4f_moments": "antiferromagnetic"}, "notes_on_the_results": {"notes": ["At Sn1 the calculation gives a contact hyperfine field of size 6.4 T.", "At Sn2 the calculation gives a contact hyperfine field of size 0.9 T.", "By Löwdin's projections, Sn1's valence shell holds 1.41 s and 2.91 p electrons, of which the p orbital along the axis of Vzz holds 1.11 electrons, and the two across it 0.90 each on average; Sn2's valence shell holds 1.35 s and 2.97 p electrons, of which the p orbital along the axis of Vzz holds 1.13 electrons, and the two across it 0.92 each on average. These counts move charge from anions to cations, so they compare only between sites with like neighbours, and to about 0.03 electron. In our tests such counts followed large changes of a gradient, but not always those of about 10%. In a few test crystals an s electron was worth about +3.6 mm/s of shift, and a p electron −0.4.", "The remaining notes are on the crystal's structure and ground state.", "The crystal's structure is within 0.1 Å of space group P2_1/m.", "The crystal's relaxation began in space group Cmcm with 8 atoms in the primitive cell, and didn't keep that symmetry.", "Another structure of this formula, one from Alexandria in space group Cmcm, lies 12 meV per atom below the crystal.", "Only some starts reach its moments, and DFT often gives such a metal moments that the real one lacks, so this one's may not be real."]}, "run_times": {"this_property": ["Our DFT code, r²SCAN single point with electric field gradients, 2 runs (16 atoms, spin-polarised): 2.8 min (280 k-points) and 6.5 min (630 k-points) on 16 vCPUs (AMD EPYC).", "Our DFT code, r²SCAN single point (16 atoms, 280 k-points, spin-polarised): 3.9 min on 16 vCPUs (AMD EPYC).", "Together these used 3.5 vCPU-hours."]}}